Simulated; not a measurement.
{"formula": "La2Ir2In", "space_group": "P4/mbm", "property": "plasma frequency and Fermi velocity", "method": {"name": "r²SCAN", "program": "The DFT code and BoltzTraP2 26.3.1", "known_error": "In our tests on 28 metals, its plasma frequencies missed the measured ones by 13% in the median and were mostly too high, most of all in the magnets Fe and FeSn, at 1.7 and 2.6 times the measured."}, "notes": ["BoltzTraP2 interpolated the bands from 96 irreducible k-points. The sums over the Fermi surface are at 300 K, without spin–orbit coupling. The plasma frequency is Drude's, unscreened. All electrons are taken to have one mean free path λ, which isn't calculated. Correlations that make electrons heavier are left out."], "caution": "The crystal's structure or ground state is in some doubt; see the notes after the results.", "values": {"plasma_frequency_eV": 3.05, "rms_fermi_velocity_1e5_m_per_s": 4.42, "resistivity_times_mean_free_path_1e-16_ohm_m2": 24.4, "lowest_plasma_frequency_eV": 2.66, "highest_plasma_frequency_eV": 3.72, "resistivity_times_mean_free_path_along_best_axis_1e-16_ohm_m2": 16.7, "resistivity_times_mean_free_path_along_worst_axis_1e-16_ohm_m2": 31.6}, "structure": {"cell": {"a": 7.638, "c": 4.083}, "sites": [["La", "4g", 0.1786, 0.6786, 0], ["Ir", "4h", 0.3754, 0.8754, 0.5], ["In", "2b", 0, 0, 0.5]], "relaxed_in": "r²SCAN", "starting_structure": "a calculated one from the Alexandria database"}, "ground_state": {"method": "r²SCAN", "program": "dft", "energy_above_hull_meV_per_atom": 77, "magnetic_order": "none"}, "notes_on_the_results": {"notes": ["The plasma frequency is 2.66 eV in the ab plane and 3.72 along c, with a root mean square of 3.05. On their own k-mesh, these sums have 0.43 states per eV and atom at the Fermi level.", "The resistivity times λ is 31.6 × 10⁻¹⁶ Ω m² in the ab plane and 16.7 along c, with a harmonic mean of 24.4.", "The remaining notes are on the crystal's structure and ground state.", "Another structure of this formula, one from Alexandria in space group C2/c, lies 76 meV per atom below the crystal."]}, "run_times": {"this_property": ["r²SCAN single point with band energies (10 atoms, 180 k-points, bands at 42 k-points): 71 s on 4 vCPUs (Intel Xeon).", "r²SCAN single point with band energies, 2 runs (10 atoms, 180 k-points): 17 s (bands at 96 k-points) and 31 s (bands at 320 k-points) on 16 vCPUs (Intel Xeon).", "BoltzTraP2, band interpolation and Boltzmann transport, 2 runs (10 atoms, 8 bands): 4 s (42 irreducible k-points) and 4 s (96 irreducible k-points) on 4 vCPUs (AMD EPYC).", "Together these used 18 vCPU-minutes."]}}